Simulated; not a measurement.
{"formula": "C4H8BNaO4", "space_group": "C2/c", "property": "infrared spectrum", "method": {"name": "r²SCAN+rVV10, from the harmonic vibrations at Γ and the Born charges, with the response to a field in r²SCAN", "program": "dft", "known_error": "In our tests of r²SCAN on 200 measured infrared and Raman lines of 41 crystals, half of the frequencies were within 1.6% and nine in ten within 7%, soft ones worst, but no intensity was compared with a measurement."}, "notes": ["By symmetry, the optical modes are 26Ag + 28Bg, seen in Raman spectra alone; and 25Au + 26Bu, seen in infrared spectra alone.", "Only a few kinds of bond are examined in naming a mode's motion, so it may also stretch others.", "The lines are at their harmonic, transverse frequencies. Stability away from Γ wasn't calculated. Intensities are areas, averaged over directions and for a mole of the formula as it's written. A relative one has the largest as 100, and is null where symmetry forbids the line. Brackets give the direction of the field that is absorbed. Only the main shares of the kinetic energy are given.", "Harmonic stretches of bonds to H lie several per cent above the real ones.", "The remaining notes are on the crystal's structure and ground state.", "The gap in r²SCAN+rVV10 is typically 20 to 30% too narrow, by our tests."], "caution": "Some of these results are doubtful; see the notes after them.", "values": {"infrared_active_lines": 51, "strongest_line_cm-1": 1077, "its_intensity_km_per_mol": 1033, "total_intensity_km_per_mol": 3816, "highest_polar_longitudinal_frequency_cm-1": 3077, "lines": [{"frequency_cm-1": 47, "symmetry": "Bu (⊥ b)", "relative_intensity": 0, "raman_active": false, "kinetic_energy": "C 55%, H 23%", "motion": "turns C₄H₈BO₄ groups"}, {"frequency_cm-1": 56, "symmetry": "Bg", "relative_intensity": null, "raman_active": true, "kinetic_energy": "C 43%, O 28%"}, {"frequency_cm-1": 83, "symmetry": "Au (∥ b)", "relative_intensity": 0, "raman_active": false, "kinetic_energy": "C 50%, H 32%", "motion": "bends C₄H₈BO₄ groups"}, {"frequency_cm-1": 93, "symmetry": "Bg", "relative_intensity": null, "raman_active": true, "kinetic_energy": "O 59%, Na 19%"}, {"frequency_cm-1": 107, "symmetry": "Bg", "relative_intensity": null, "raman_active": true, "kinetic_energy": "C 44%, O 35%", "motion": "shifts C₄H₈BO₄ groups"}, {"frequency_cm-1": 114, "symmetry": "Ag", "relative_intensity": null, "raman_active": true, "kinetic_energy": "C 63%, H 23%", "motion": "turns C₄H₈BO₄ groups"}, {"frequency_cm-1": 121, "symmetry": "Bu (⊥ b)", "relative_intensity": 0, "raman_active": false, "kinetic_energy": "C 40%, O 36%, H 23%", "motion": "turns C₄H₈BO₄ groups"}, {"frequency_cm-1": 124, "symmetry": "Ag", "relative_intensity": null, "raman_active": true, "kinetic_energy": "C 49%, O 30%", "motion": "shifts C₄H₈BO₄ groups"}, {"frequency_cm-1": 125, "symmetry": "Bu (⊥ b)", "relative_intensity": 0, "raman_active": false, "kinetic_energy": "O 44%, C 28%, H 17%", "motion": "bends C₄H₈BO₄ groups"}, {"frequency_cm-1": 129, "symmetry": "Bg", "relative_intensity": null, "raman_active": true, "kinetic_energy": "C 34%, Na 29%, O 26%", "motion": "turns C₄H₈BO₄ groups"}, {"frequency_cm-1": 131, "symmetry": "Au (∥ b)", "relative_intensity": 0, "raman_active": false, "kinetic_energy": "C 50%, O 31%", "motion": "turns C₄H₈BO₄ groups"}, {"frequency_cm-1": 152, "symmetry": "Ag", "relative_intensity": null, "raman_active": true, "kinetic_energy": "O 58%, C 18%, H 16%", "motion": "bends C₄H₈BO₄ groups"}, {"frequency_cm-1": 157, "symmetry": "Bg", "relative_intensity": null, "raman_active": true, "kinetic_energy": "Na 40%, C 29%, O 17%"}, {"frequency_cm-1": 157, "symmetry": "Au (∥ b)", "relative_intensity": 0, "raman_active": false, "kinetic_energy": "C 48%, H 46%", "motion": "bends C₄H₈BO₄ groups"}, {"frequency_cm-1": 173, "symmetry": "Bu (⊥ b)", "relative_intensity": 3, "raman_active": false, "kinetic_energy": "Na 77%"}, {"frequency_cm-1": 180, "symmetry": "Bg", "relative_intensity": null, "raman_active": true, "kinetic_energy": "O 48%, C 19%, Na 18%"}, {"frequency_cm-1": 188, "symmetry": "Ag", "relative_intensity": null, "raman_active": true, "kinetic_energy": "Na 70%"}, {"frequency_cm-1": 198, "symmetry": "Bu (⊥ b)", "relative_intensity": 0, "raman_active": false, "kinetic_energy": "O 54%, H 31%", "motion": "bends C₄H₈BO₄ groups"}, {"frequency_cm-1": 221, "symmetry": "Ag", "relative_intensity": null, "raman_active": true, "kinetic_energy": "C 39%, H 35%, Na 20%", "motion": "bends C₄H₈BO₄ groups"}, {"frequency_cm-1": 224, "symmetry": "Au (∥ b)", "relative_intensity": 8, "raman_active": false, "kinetic_energy": "Na 69%, O 22%"}, {"frequency_cm-1": 232, "symmetry": "Bg", "relative_intensity": null, "raman_active": true, "kinetic_energy": "H 37%, C 28%, O 25%", "motion": "bends C₄H₈BO₄ groups"}, {"frequency_cm-1": 265, "symmetry": "Bu (⊥ b)", "relative_intensity": 9, "raman_active": false, "kinetic_energy": "Na 75%, O 21%"}, {"frequency_cm-1": 274, "symmetry": "Bg", "relative_intensity": null, "raman_active": true, "kinetic_energy": "Na 70%, O 21%"}, {"frequency_cm-1": 316, "symmetry": "Ag", "relative_intensity": null, "raman_active": true, "kinetic_energy": "O 89%", "motion": "bends C₄H₈BO₄ groups"}, {"frequency_cm-1": 329, "symmetry": "Au (∥ b)", "relative_intensity": 0, "raman_active": false, "kinetic_energy": "O 93%", "motion": "bends C₄H₈BO₄ groups"}, {"frequency_cm-1": 416, "symmetry": "Au (∥ b)", "relative_intensity": 0, "raman_active": false, "kinetic_energy": "C 47%, O 46%", "motion": "bends C₄H₈BO₄ groups"}, {"frequency_cm-1": 417, "symmetry": "Ag", "relative_intensity": null, "raman_active": true, "kinetic_energy": "C 47%, O 46%", "motion": "bends C₄H₈BO₄ groups"}, {"frequency_cm-1": 451, "symmetry": "Bg", "relative_intensity": null, "raman_active": true, "kinetic_energy": "O 71%", "motion": "bends C₄H₈BO₄ groups"}, {"frequency_cm-1": 458, "symmetry": "Bu (⊥ b)", "relative_intensity": 0, "raman_active": false, "kinetic_energy": "O 72%", "motion": "bends C₄H₈BO₄ groups"}, {"frequency_cm-1": 477, "symmetry": "Ag", "relative_intensity": null, "raman_active": true, "kinetic_energy": "O 83%", "motion": "bends C₄H₈BO₄ groups"}, {"frequency_cm-1": 480, "symmetry": "Au (∥ b)", "relative_intensity": 0, "raman_active": false, "kinetic_energy": "O 83%", "motion": "bends C₄H₈BO₄ groups"}, {"frequency_cm-1": 649, "symmetry": "Au (∥ b)", "relative_intensity": 0, "raman_active": false, "kinetic_energy": "C 35%, H 32%, O 28%", "motion": "bends C₄H₈BO₄ groups"}, {"frequency_cm-1": 650, "symmetry": "Bu (⊥ b)", "relative_intensity": 0, "raman_active": false, "kinetic_energy": "C 36%, H 32%, O 29%", "motion": "bends C₄H₈BO₄ groups"}, {"frequency_cm-1": 650, "symmetry": "Ag", "relative_intensity": null, "raman_active": true, "kinetic_energy": "C 34%, H 34%, O 28%", "motion": "bends C₄H₈BO₄ groups"}, {"frequency_cm-1": 655, "symmetry": "Bg", "relative_intensity": null, "raman_active": true, "kinetic_energy": "C 36%, H 33%, O 28%", "motion": "bends C₄H₈BO₄ groups"}, {"frequency_cm-1": 696, "symmetry": "Bu (⊥ b)", "relative_intensity": 4, "raman_active": false, "kinetic_energy": "O 91%", "motion": "bends C₄H₈BO₄ groups"}, {"frequency_cm-1": 697, "symmetry": "Bg", "relative_intensity": null, "raman_active": true, "kinetic_energy": "O 92%", "motion": "bends C₄H₈BO₄ groups"}, {"frequency_cm-1": 762, "symmetry": "Ag", "relative_intensity": null, "raman_active": true, "kinetic_energy": "O 94%", "motion": "stretches B–O symmetrically"}, {"frequency_cm-1": 763, "symmetry": "Au (∥ b)", "relative_intensity": 0, "raman_active": false, "kinetic_energy": "O 94%", "motion": "stretches B–O symmetrically"}, {"frequency_cm-1": 863, "symmetry": "Bg", "relative_intensity": null, "raman_active": true, "kinetic_energy": "H 55%, C 17%", "motion": "bends C₄H₈BO₄ groups"}, {"frequency_cm-1": 868, "symmetry": "Bu (⊥ b)", "relative_intensity": 3, "raman_active": false, "kinetic_energy": "H 55%, C 18%, O 15%", "motion": "bends C₄H₈BO₄ groups"}, {"frequency_cm-1": 870, "symmetry": "Ag", "relative_intensity": null, "raman_active": true, "kinetic_energy": "H 55%, C 18%, O 17%", "motion": "bends C₄H₈BO₄ groups"}, {"frequency_cm-1": 877, "symmetry": "Au (∥ b)", "relative_intensity": 0, "raman_active": false, "kinetic_energy": "H 56%, O 18%, C 18%", "motion": "bends C₄H₈BO₄ groups"}, {"frequency_cm-1": 930, "symmetry": "Au (∥ b)", "relative_intensity": 39, "raman_active": false, "kinetic_energy": "B 59%, O 23%", "motion": "stretches B–O antisymmetrically"}, {"frequency_cm-1": 939, "symmetry": "Bu (⊥ b)", "relative_intensity": 15, "raman_active": false, "kinetic_energy": "C 57%, H 31%", "motion": "stretches C–C"}, {"frequency_cm-1": 942, "symmetry": "Bg", "relative_intensity": null, "raman_active": true, "kinetic_energy": "C 56%, H 29%", "motion": "stretches C–C"}, {"frequency_cm-1": 951, "symmetry": "Au (∥ b)", "relative_intensity": 3, "raman_active": false, "kinetic_energy": "C 55%, H 30%", "motion": "stretches C–C"}, {"frequency_cm-1": 953, "symmetry": "Ag", "relative_intensity": null, "raman_active": true, "kinetic_energy": "C 40%, B 25%, H 22%"}, {"frequency_cm-1": 959, "symmetry": "Ag", "relative_intensity": null, "raman_active": true, "kinetic_energy": "B 37%, C 25%, O 20%"}, {"frequency_cm-1": 967, "symmetry": "Bu (⊥ b)", "relative_intensity": 42, "raman_active": false, "kinetic_energy": "B 63%, O 24%", "motion": "stretches B–O antisymmetrically"}, {"frequency_cm-1": 970, "symmetry": "Bg", "relative_intensity": null, "raman_active": true, "kinetic_energy": "B 61%, O 19%", "motion": "stretches B–O antisymmetrically"}, {"frequency_cm-1": 1031, "symmetry": "Bg", "relative_intensity": null, "raman_active": true, "kinetic_energy": "C 53%, O 25%", "motion": "stretches C–O"}, {"frequency_cm-1": 1035, "symmetry": "Bu (⊥ b)", "relative_intensity": 36, "raman_active": false, "kinetic_energy": "C 57%, O 31%", "motion": "stretches C–O"}, {"frequency_cm-1": 1062, "symmetry": "Au (∥ b)", "relative_intensity": 0, "raman_active": false, "kinetic_energy": "C 57%, O 34%", "motion": "stretches C–O"}, {"frequency_cm-1": 1065, "symmetry": "Bg", "relative_intensity": null, "raman_active": true, "kinetic_energy": "B 37%, C 29%, O 28%"}, {"frequency_cm-1": 1067, "symmetry": "Ag", "relative_intensity": null, "raman_active": true, "kinetic_energy": "C 57%, O 33%", "motion": "stretches C–O"}, {"frequency_cm-1": 1073, "symmetry": "Bu (⊥ b)", "relative_intensity": 23, "raman_active": false, "kinetic_energy": "C 40%, O 29%, B 22%", "motion": "stretches C–O"}, {"frequency_cm-1": 1077, "symmetry": "Bu (⊥ b)", "relative_intensity": 100, "raman_active": false, "kinetic_energy": "B 57%, O 21%, C 19%", "motion": "stretches B–O antisymmetrically"}, {"frequency_cm-1": 1089, "symmetry": "Bg", "relative_intensity": null, "raman_active": true, "kinetic_energy": "B 34%, O 33%, C 29%"}, {"frequency_cm-1": 1107, "symmetry": "Ag", "relative_intensity": null, "raman_active": true, "kinetic_energy": "C 47%, O 46%", "motion": "stretches C–O"}, {"frequency_cm-1": 1109, "symmetry": "Au (∥ b)", "relative_intensity": 1, "raman_active": false, "kinetic_energy": "C 50%, O 46%", "motion": "stretches C–O"}, {"frequency_cm-1": 1141, "symmetry": "Bg", "relative_intensity": null, "raman_active": true, "kinetic_energy": "H 54%, C 40%", "motion": "bends C₄H₈BO₄ groups"}, {"frequency_cm-1": 1141, "symmetry": "Ag", "relative_intensity": null, "raman_active": true, "kinetic_energy": "H 52%, C 42%", "motion": "bends C₄H₈BO₄ groups"}, {"frequency_cm-1": 1144, "symmetry": "Bu (⊥ b)", "relative_intensity": 6, "raman_active": false, "kinetic_energy": "H 53%, C 41%", "motion": "bends C₄H₈BO₄ groups"}, {"frequency_cm-1": 1151, "symmetry": "Au (∥ b)", "relative_intensity": 0, "raman_active": false, "kinetic_energy": "H 54%, C 41%", "motion": "bends C₄H₈BO₄ groups"}, {"frequency_cm-1": 1240, "symmetry": "Bu (⊥ b)", "relative_intensity": 0, "raman_active": false, "kinetic_energy": "H 88%", "motion": "bends C₄H₈BO₄ groups"}, {"frequency_cm-1": 1243, "symmetry": "Ag", "relative_intensity": null, "raman_active": true, "kinetic_energy": "H 88%", "motion": "bends C₄H₈BO₄ groups"}, {"frequency_cm-1": 1244, "symmetry": "Bg", "relative_intensity": null, "raman_active": true, "kinetic_energy": "H 88%", "motion": "bends C₄H₈BO₄ groups"}, {"frequency_cm-1": 1246, "symmetry": "Au (∥ b)", "relative_intensity": 0, "raman_active": false, "kinetic_energy": "H 88%", "motion": "bends C₄H₈BO₄ groups"}, {"frequency_cm-1": 1258, "symmetry": "Bg", "relative_intensity": null, "raman_active": true, "kinetic_energy": "H 89%", "motion": "bends C₄H₈BO₄ groups"}, {"frequency_cm-1": 1263, "symmetry": "Bu (⊥ b)", "relative_intensity": 1, "raman_active": false, "kinetic_energy": "H 88%", "motion": "bends C₄H₈BO₄ groups"}, {"frequency_cm-1": 1265, "symmetry": "Ag", "relative_intensity": null, "raman_active": true, "kinetic_energy": "H 89%", "motion": "bends C₄H₈BO₄ groups"}, {"frequency_cm-1": 1274, "symmetry": "Au (∥ b)", "relative_intensity": 0, "raman_active": false, "kinetic_energy": "H 88%", "motion": "bends C₄H₈BO₄ groups"}, {"frequency_cm-1": 1368, "symmetry": "Bu (⊥ b)", "relative_intensity": 0, "raman_active": false, "kinetic_energy": "H 76%, C 20%", "motion": "bends C₄H₈BO₄ groups"}, {"frequency_cm-1": 1369, "symmetry": "Bg", "relative_intensity": null, "raman_active": true, "kinetic_energy": "H 76%, C 19%", "motion": "bends C₄H₈BO₄ groups"}, {"frequency_cm-1": 1369, "symmetry": "Ag", "relative_intensity": null, "raman_active": true, "kinetic_energy": "H 76%, C 20%", "motion": "bends C₄H₈BO₄ groups"}, {"frequency_cm-1": 1372, "symmetry": "Au (∥ b)", "relative_intensity": 1, "raman_active": false, "kinetic_energy": "H 77%, C 19%", "motion": "bends C₄H₈BO₄ groups"}, {"frequency_cm-1": 1379, "symmetry": "Bg", "relative_intensity": null, "raman_active": true, "kinetic_energy": "H 76%, C 21%", "motion": "bends C₄H₈BO₄ groups"}, {"frequency_cm-1": 1382, "symmetry": "Ag", "relative_intensity": null, "raman_active": true, "kinetic_energy": "H 76%, C 20%", "motion": "bends C₄H₈BO₄ groups"}, {"frequency_cm-1": 1384, "symmetry": "Bu (⊥ b)", "relative_intensity": 0, "raman_active": false, "kinetic_energy": "H 74%, C 21%", "motion": "bends C₄H₈BO₄ groups"}, {"frequency_cm-1": 1385, "symmetry": "Au (∥ b)", "relative_intensity": 0, "raman_active": false, "kinetic_energy": "H 77%, C 21%", "motion": "bends C₄H₈BO₄ groups"}, {"frequency_cm-1": 1490, "symmetry": "Bu (⊥ b)", "relative_intensity": 2, "raman_active": false, "kinetic_energy": "H 92%", "motion": "bends C₄H₈BO₄ groups"}, {"frequency_cm-1": 1495, "symmetry": "Bu (⊥ b)", "relative_intensity": 1, "raman_active": false, "kinetic_energy": "H 92%", "motion": "bends C₄H₈BO₄ groups"}, {"frequency_cm-1": 1495, "symmetry": "Au (∥ b)", "relative_intensity": 0, "raman_active": false, "kinetic_energy": "H 92%", "motion": "bends C₄H₈BO₄ groups"}, {"frequency_cm-1": 1498, "symmetry": "Ag", "relative_intensity": null, "raman_active": true, "kinetic_energy": "H 93%", "motion": "bends C₄H₈BO₄ groups"}, {"frequency_cm-1": 1499, "symmetry": "Au (∥ b)", "relative_intensity": 0, "raman_active": false, "kinetic_energy": "H 93%", "motion": "bends C₄H₈BO₄ groups"}, {"frequency_cm-1": 1503, "symmetry": "Bg", "relative_intensity": null, "raman_active": true, "kinetic_energy": "H 92%", "motion": "bends C₄H₈BO₄ groups"}, {"frequency_cm-1": 1521, "symmetry": "Bg", "relative_intensity": null, "raman_active": true, "kinetic_energy": "H 92%", "motion": "bends C₄H₈BO₄ groups"}, {"frequency_cm-1": 1526, "symmetry": "Ag", "relative_intensity": null, "raman_active": true, "kinetic_energy": "H 92%", "motion": "bends C₄H₈BO₄ groups"}, {"frequency_cm-1": 2982, "symmetry": "Bu (⊥ b)", "relative_intensity": 7, "raman_active": false, "kinetic_energy": "H 94%", "motion": "stretches C–H"}, {"frequency_cm-1": 2984, "symmetry": "Au (∥ b)", "relative_intensity": 11, "raman_active": false, "kinetic_energy": "H 94%", "motion": "stretches C–H"}, {"frequency_cm-1": 2986, "symmetry": "Bu (⊥ b)", "relative_intensity": 19, "raman_active": false, "kinetic_energy": "H 95%", "motion": "stretches C–H symmetrically"}, {"frequency_cm-1": 2987, "symmetry": "Bg", "relative_intensity": null, "raman_active": true, "kinetic_energy": "H 94%", "motion": "stretches C–H"}, {"frequency_cm-1": 2987, "symmetry": "Ag", "relative_intensity": null, "raman_active": true, "kinetic_energy": "H 94%", "motion": "stretches C–H"}, {"frequency_cm-1": 2988, "symmetry": "Au (∥ b)", "relative_intensity": 2, "raman_active": false, "kinetic_energy": "H 95%", "motion": "stretches C–H symmetrically"}, {"frequency_cm-1": 2991, "symmetry": "Bg", "relative_intensity": null, "raman_active": true, "kinetic_energy": "H 95%", "motion": "stretches C–H symmetrically"}, {"frequency_cm-1": 2995, "symmetry": "Ag", "relative_intensity": null, "raman_active": true, "kinetic_energy": "H 95%", "motion": "stretches C–H symmetrically"}, {"frequency_cm-1": 3028, "symmetry": "Bg", "relative_intensity": null, "raman_active": true, "kinetic_energy": "H 91%", "motion": "stretches C–H antisymmetrically"}, {"frequency_cm-1": 3028, "symmetry": "Bu (⊥ b)", "relative_intensity": 11, "raman_active": false, "kinetic_energy": "H 90%", "motion": "stretches C–H antisymmetrically"}, {"frequency_cm-1": 3029, "symmetry": "Ag", "relative_intensity": null, "raman_active": true, "kinetic_energy": "H 90%", "motion": "stretches C–H antisymmetrically"}, {"frequency_cm-1": 3036, "symmetry": "Au (∥ b)", "relative_intensity": 4, "raman_active": false, "kinetic_energy": "H 90%", "motion": "stretches C–H antisymmetrically"}, {"frequency_cm-1": 3069, "symmetry": "Bu (⊥ b)", "relative_intensity": 9, "raman_active": false, "kinetic_energy": "H 91%", "motion": "stretches C–H"}, {"frequency_cm-1": 3071, "symmetry": "Bg", "relative_intensity": null, "raman_active": true, "kinetic_energy": "H 91%", "motion": "stretches C–H"}, {"frequency_cm-1": 3076, "symmetry": "Au (∥ b)", "relative_intensity": 2, "raman_active": false, "kinetic_energy": "H 91%", "motion": "stretches C–H"}, {"frequency_cm-1": 3079, "symmetry": "Ag", "relative_intensity": null, "raman_active": true, "kinetic_energy": "H 91%", "motion": "stretches C–H"}]}, "structure": {"cell": {"a": 7.892, "b": 14.244, "c": 5.694, "beta": 104.48}, "sites": [["Na", "4e", 0, 0.0821, 0.25], ["H", "8f", 0.1009, 0.4041, 0.9444], ["H", "8f", 0.1439, 0.3209, 0.4002], ["H", "8f", 0.1512, 0.4722, 0.215], ["H", "8f", 0.1975, 0.2621, 0.1554], ["B", "4e", 0, 0.8806, 0.25], ["C", "8f", 0.1964, 0.4145, 0.1186], ["C", "8f", 0.2254, 0.3247, 0.2712], ["O", "8f", 0.0954, 0.1719, 0.603], ["O", "8f", 0.1366, 0.0633, 0.9192]], "relaxed_in": "r²SCAN+rVV10", "starting_structure": "a measured one from the Crystallography Open Database"}, "ground_state": {"method": "r²SCAN+rVV10", "program": "dft", "energy_above_hull_meV_per_atom": 188, "magnetic_order": "none"}, "notes_on_the_results": {"notes": ["The Born charges, as means over directions and each element's atoms, are 1.07 for Na, −0.06 for H, 2.06 for B, 0.59 for C and −1.26 for O. A line's dipole needn't follow from the mean Born charges, since their principal values run from 1.58 to 2.96 for B, from 0.24 to 1.08 for C and from −1.87 to −0.70 for O.", "The lowest vibration at Γ, at 47 cm⁻¹, is too near zero to tell whether the crystal would distort."]}, "run_times": {"this_property": ["r²SCAN+rVV10 finite-difference Γ-point phonons with their ground state (36 atoms, 36 k-points): 2.3 min on 16 vCPUs (AMD EPYC).", "r²SCAN DFPT permittivity and Born charges with their ground state (36 atoms, 36 k-points, further k-points of its own for the field's response): 17 s on 16 vCPUs (AMD EPYC).", "Together these used 42 vCPU-minutes."]}}